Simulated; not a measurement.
{"formula": "Y2Mg3In4", "space_group": "Cmce", "property": "plasma frequency and Fermi velocity", "method": {"name": "r²SCAN", "program": "The DFT code and BoltzTraP2 26.3.1", "known_error": "In our tests on 28 metals, its plasma frequencies missed the measured ones by 13% in the median and were mostly too high, most of all in the magnets Fe and FeSn, at 1.7 and 2.6 times the measured."}, "notes": ["BoltzTraP2 interpolated the bands from 1495 irreducible k-points. The sums over the Fermi surface are at 300 K, without spin–orbit coupling. The plasma frequency is Drude's, unscreened. All electrons are taken to have one mean free path λ, which isn't calculated. Correlations that make electrons heavier are left out."], "structure": {"cell": {"a": 6.333, "b": 16.954, "c": 8.226}, "sites": [["Y", "8f", 0, 0.0997, 0.3976], ["Mg", "4a", 0, 0, 0], ["Mg", "8e", 0.25, 0.2641, 0.25], ["In", "8e", 0.25, 0.4371, 0.25], ["In", "8f", 0, 0.1697, 0.0222]], "relaxed_in": "r²SCAN", "starting_structure": "a calculated one from the Alexandria database"}, "values": {"plasma_frequency_eV": 3.32, "rms_fermi_velocity_1e5_m_per_s": 4.83, "resistivity_times_mean_free_path_1e-16_ohm_m2": 23.2, "lowest_plasma_frequency_eV": 2.58, "highest_plasma_frequency_eV": 3.75, "resistivity_times_mean_free_path_along_best_axis_1e-16_ohm_m2": 18.5, "resistivity_times_mean_free_path_along_worst_axis_1e-16_ohm_m2": 35.9}, "ground_state": {"method": "r²SCAN", "program": "dft", "energy_above_hull_meV_per_atom": 95, "magnetic_order": "none"}, "notes_on_the_results": {"notes": ["The plasma frequency is 3.75 eV along c, 3.51 along a and 2.58 along b, with a root mean square of 3.32. On their own k-mesh, these sums have 0.44 states per eV and atom at the Fermi level.", "The resistivity times λ is 18.5 × 10⁻¹⁶ Ω m² along c, 21.1 along a and 35.9 along b, with a harmonic mean of 23.2."]}, "run_times": {"this_property": ["r²SCAN single point with band energies, 9 runs (18 atoms, 120 k-points): from 19 s (bands at 37 k-points) to 6.8 min (bands at 1,495 k-points) on 16 vCPUs (Intel Xeon), summing to 15 min.", "BoltzTraP2, band interpolation and Boltzmann transport, 5 runs (18 atoms, 9 bands): from 2 s (37 irreducible k-points) to 15 s (1,495 irreducible k-points) on 4 vCPUs (Intel Xeon), summing to 27 s.", "Together these used 4.0 vCPU-hours."]}}